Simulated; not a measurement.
{"formula": "K3AuO3", "space_group": "P2_1/c", "property": "electric field gradients and quadrupole couplings", "method": {"name": "r²SCAN", "program": "dft", "known_error": "These runs use's own PAW data, which differ from the ground state's."}, "notes": ["The gradients are for atoms at rest. Vzz is the tensor's principal value of largest size. A coupling is the size of eQVzz/h, for the isotope's tabulated quadrupole moment Q (Stone, IAEA, INDC(NDS)-0833, 2021). A site's number counts its element's sites in the structure's order.", "Spin–orbit coupling is left out, which can move the gradients at and beside Au. In our tests it moved some heavy elements' by next to nothing, and Bi's in Bi₂Se₃ by over half.", "The remaining notes are on the crystal's structure and ground state.", "In our tests on compounds of Rh, Ir, Pd, Pt or Au with oxygen or a halogen, the gap in r²SCAN was typically 30 to 50% narrower than HSE06's, which may itself be too wide."], "caution": "Some of these results are doubtful; see the notes after them.", "values": {"sites": {"K1": {"Vzz_1e21_V_per_m2": -3.07, "asymmetry": 0.49, "isotope": "39K", "quadrupole_coupling_size_MHz": 4.48, "highest_NQR_line_MHz": 2.33}, "K2": {"Vzz_1e21_V_per_m2": 2.58, "asymmetry": 0.39, "isotope": "39K", "quadrupole_coupling_size_MHz": 3.76, "highest_NQR_line_MHz": 1.93}, "K3": {"Vzz_1e21_V_per_m2": -2.91, "asymmetry": 0.88, "isotope": "39K", "quadrupole_coupling_size_MHz": 4.25, "highest_NQR_line_MHz": 2.38}, "Au": {"Vzz_1e21_V_per_m2": 22.1, "asymmetry": 0.36, "Vzz_axis": "at 88° to its shortest bond (to O)", "isotope": "197Au", "quadrupole_coupling_size_MHz": 292, "highest_NQR_line_MHz": 149}, "O1": {"Vzz_1e21_V_per_m2": 16.6, "asymmetry": 0.21, "isotope": "17O", "quadrupole_coupling_size_MHz": 10.3, "highest_NQR_line_MHz": 3.06}, "O2": {"Vzz_1e21_V_per_m2": 15.9, "asymmetry": 0.19, "isotope": "17O", "quadrupole_coupling_size_MHz": 9.85, "highest_NQR_line_MHz": 2.93}, "O3": {"Vzz_1e21_V_per_m2": -10.8, "asymmetry": 0.64, "isotope": "17O", "quadrupole_coupling_size_MHz": 6.7, "highest_NQR_line_MHz": 1.88}}}, "structure": {"cell": {"a": 6.276, "b": 12.209, "c": 6.722, "beta": 92.48}, "sites": [["K", "4e", 0.0376, 0.2201, 0.4925], ["K", "4e", 0.1728, 0.0176, 0.1619], ["K", "4e", 0.4421, 0.7081, 0.6542], ["Au", "4e", 0.3306, 0.5088, 0.1638], ["O", "4e", 0.1692, 0.1057, 0.8045], ["O", "4e", 0.2037, 0.6297, 0.3219], ["O", "4e", 0.4672, 0.1084, 0.4914]], "relaxed_in": "r²SCAN", "starting_structure": "a guess, made by putting other elements into another crystal's structure, and relaxing or resizing it with learned potentials"}, "ground_state": {"method": "r²SCAN", "program": "dft", "energy_above_hull_meV_per_atom": 0, "magnetic_order": "none"}, "notes_on_the_results": {"notes": ["By Löwdin's projections in the DFT code, Au's d orbitals hold 9.04 electrons, and dxy + dx²−y² − (dxz + dyz)/2 − dz² is −0.62, with z along the axis of Vzz. These counts move charge from anions to cations, so they compare only between sites with like neighbours, and to about 0.03 electron. A positive imbalance makes Vzz more positive, but uneven p orbitals, which aren't counted, often outweigh it.", "The gradient at Au is less sure than the known error says. Those of linear gold(I) were 11 to 38% too small, and those of square-planar gold(III) up to 1.9 mm/s off, most of all where the measured one is near zero.", "Where the asymmetry is near 1, Vzz's sign and axis say little."]}, "run_times": {"this_property": ["r²SCAN single point with electric field gradients (28 atoms, 72 k-points): 1.8 min on 4 vCPUs (Intel Xeon).", "r²SCAN single point (28 atoms, 72 k-points): 28 s on 16 vCPUs (Intel Xeon).", "Together these used 15 vCPU-minutes."]}}